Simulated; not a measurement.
{"formula": "AgGeF6", "space_group": "P-1", "property": "a calculation that gave no result", "of": {"calculation": "magnetocrystalline anisotropy", "settings": {"functional": "r2SCAN", "self-consistent": false}}, "method": {"name": "magnetocrystalline anisotropy, for the crystal as relaxed in r²SCAN", "program": "dft"}, "notes": ["The remaining notes are on the crystal's structure and ground state.", "r²SCAN can choose the wrong magnetic order, or give one to a crystal that really has none."], "caution": "The crystal's structure or ground state is in some doubt; see the notes after the results.", "structure": {"cell": {"a": 4.942, "b": 5.149, "c": 5.339, "alpha": 65.15, "beta": 89.24, "gamma": 60.14}, "sites": [["Ag", "1a", 0, 0, 0], ["Ge", "1f", 0.5, 0, 0.5], ["F", "2i", 0.1286, 0.1491, 0.2681], ["F", "2i", 0.2654, 0.1597, 0.7273], ["F", "2i", 0.4513, 0.398, 0.2927]], "relaxed_in": "r²SCAN", "starting_structure": "a calculated one, made by putting other elements into a structure from the Materials Project or the Crystallography Open Database and relaxing it with the learned potential PET-OMat"}, "ground_state": {"method": "r²SCAN", "program": "dft", "energy_above_hull_meV_per_atom": 0, "magnetic_order": "antiferromagnetic"}, "notes_on_the_results": {"notes": ["The anisotropy is not settled, since second variation couldn't be solved, and self-consistent runs alone aren't made for an order of so low a symmetry. The finest k-mesh has 60 points, with a smearing of 0.05 eV.", "The remaining notes are on the crystal's structure and ground state.", "Without a U, the gap in r²SCAN of a compound with moments on an open d shell can be several times too narrow."]}, "run_times": {"this_calculation": ["r²SCAN single point with force-theorem magnetic anisotropy, stopped by an error (16 atoms, 60 k-points, spin-polarised): 31 s on 16 vCPUs (AMD EPYC).", "r²SCAN single point (16 atoms, 60 k-points, spin-polarised): 15 s on 16 vCPUs (AMD EPYC).", "pymatgen, Ewald sums of magnetic dipoles: 1 s on 4 vCPUs (AMD EPYC).", "Together these used 12 vCPU-minutes."]}}